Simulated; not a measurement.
{"formula": "Ta2InC", "space_group": "P6_3/mmc", "property": "orbital make-up of the electronic states", "method": {"name": "r²SCAN, with Löwdin's projections of the states", "program": "our DFT code", "known_error": "In our tests on 61 crystals, our DFT code and VASP agreed within 0.05 eV on a centre and 1 point on a share nine times in ten, but another choice of orbitals often changes a share by 10 to 60% of itself, and typically moves a centre by 0.1 eV, or by 0.3 for an early metal's d and 0.7 for a metal's p."}, "notes": ["Our DFT code projects the states on free atoms' orbitals, made orthogonal by Löwdin's method, and our own script averages over energy, so counts and shares are approximate.", "A shell's centre is the mean energy of the middle 80% of its filled states, over all its element's atoms, and its marks are the means around their 10% and 90% points. Its count includes its share of the bonds, so a formally empty shell has one too.", "Energies are from the Fermi level, and states are counted down to −17 eV. A shell may have gaps between its marks, so its centre is a mean and needn't be a level. Weight in a distant band can pull a mark far out, and the centre too.", "Densities of states are of both spins, and are converged to about 5%, except beside narrow peaks and in dips. Those at the Fermi level are averaged over about 0.1 eV, so beside a steep edge they take in its tail.", "The rest of the states lies in shells that aren't named, such as most elements' outer s, or in no orbital, as between the atoms. Most metals' empty p shells aren't projected on, so their neighbours' counts and shares take in part of that weight.", "These states are calculated without spin–orbit coupling, which would split In 5p and Ta 5d."], "values": {"filled_shells": {"Ta 5d": {"electrons_per_atom": 3.9, "centre_eV": -3.55, "lower_mark_eV": -8.6, "upper_mark_eV": -0.7}, "In 5s": {"electrons_per_atom": 1.1, "centre_eV": -6.47, "lower_mark_eV": -9.5, "upper_mark_eV": -3.1}, "In 5p": {"electrons_per_atom": 2.2, "centre_eV": -3.86, "lower_mark_eV": -8.2, "upper_mark_eV": -1.6}, "C 2p": {"electrons_per_atom": 3.2, "centre_eV": -5.42, "lower_mark_eV": -7.2, "upper_mark_eV": -3.8}}, "states_at_the_fermi_level_per_eV_per_atom": 0.4, "mean_states_per_eV_per_atom_in_ranges_from_the_fermi_level": {"−1.5 to 0 eV": 0.33, "−0.3 to 0 eV": 0.43, "0 to 0.3 eV": 0.36, "0 to 1.5 eV": 0.52}, "shares_at_the_fermi_level_percent": {"Ta 5d": 85, "In 5p": 7, "C 2p": 4, "the rest": 4}, "states_at_the_fermi_level_per_eV_per_atom_of_its_element": {"Ta 5d": 0.68, "In 5s": 0.005, "In 5p": 0.12, "C 2p": 0.062}}, "structure": {"cell": {"a": 3.15, "c": 14.448}, "sites": [["Ta", "4f", "1/3", "2/3", 0.5833], ["In", "2c", "1/3", "2/3", 0.25], ["C", "2a", 0, 0, 0]], "relaxed_in": "r²SCAN", "starting_structure": "a calculated one from the Alexandria database"}, "ground_state": {"method": "r²SCAN", "program": "our DFT code", "energy_above_hull_meV_per_atom": 59, "magnetic_order": "none"}, "notes_on_the_results": {"notes": ["Within 1.5 eV of the Fermi level the density of states, per eV and atom and averaged over about 0.1 eV, is highest (0.78) at +1.20 eV. Within 1.5 eV of the Fermi level it is lowest (0.22) at −0.60 eV."]}, "run_times": {"this_property": ["Our DFT code, r²SCAN single point with density of states (8 atoms, 507 k-points, 2,880-point k-mesh for the density of states): 40 s on 4 vCPUs (Intel Xeon)."]}}